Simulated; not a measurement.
{"formula": "Ag2(NO3)Br", "space_group": "Pnma", "property": "electronic permittivity and Born charges", "method": {"name": "HSE06 perturbation theory, with the ions held, on the structure from r²SCAN", "program": "dft", "known_error": "In our tests of HSE06 on 19 crystals without moments, the electronic permittivity was typically 2% from the measured one, and at worst 35% too low."}, "notes": ["The indices and the reflectance, at normal incidence, hold well below the gap and above the vibrations, and the polarisability is by Clausius and Mossotti's relation. A single permittivity is a mean over directions, and the single index and the reflectance follow from the mean electronic permittivity. The principal indices are listed lowest first, and the birefringence is their spread.", "Tensors have x along a and y in the plane of a and b, and a Born tensor is that of the atom at its site's listed position, with a row for each direction of the field. An element's sites are numbered in the structure's order.", "The remaining notes are on the crystal's structure and ground state.", "r²SCAN puts Cu's and Ag's filled d levels too high, so such a compound's gap is typically 0.8 to 1.5 eV too narrow, and can close."], "caution": "Some of these results are doubtful; see the notes after them.", "structure": {"cell": {"a": 6.734, "b": 5.08, "c": 13.001}, "sites": [["Ag", "4c", 0.1399, 0.25, 0.2486], ["Ag", "4c", 0.2599, 0.25, 0.9733], ["N", "4c", 0.1456, 0.25, 0.6489], ["Br", "4c", 0.3885, 0.25, 0.4105], ["O", "4c", 0.2882, 0.25, 0.7102], ["O", "8d", 0.0719, 0.0363, 0.6178]], "relaxed_in": "r²SCAN", "starting_structure": "a measured one from the Crystallography Open Database"}, "values": {"electronic_permittivity": 3.62, "refractive_index": 1.9, "principal_refractive_indices": [1.86, 1.869, 1.979], "birefringence": 0.119, "reflectance_below_the_gap": 0.097, "electronic_polarisability_Å3_per_formula_unit": 12.4, "electronic_permittivity_tensor": [[3.49, 0, 0], [0, 3.92, 0], [0, 0, 3.46]], "born_charges_e": [{"site": "Ag1", "mean": 1.29, "tensor": [[1.22, 0, 0.11], [0, 1.34, 0], [0.17, 0, 1.31]]}, {"site": "Ag2", "mean": 1.41, "tensor": [[1.45, 0, -0.04], [0, 1.54, 0], [-0.19, 0, 1.24]]}, {"site": "N", "mean": 2.14, "tensor": [[1.67, 0, 1.48], [0, 3.5, 0], [1.51, 0, 1.24]]}, {"site": "Br", "mean": -1.03, "tensor": [[-0.89, 0, -0.05], [0, -1.13, 0], [-0.2, 0, -1.06]]}, {"site": "O1", "mean": -1.19, "tensor": [[-1.33, 0, -0.89], [0, -1.12, 0], [-0.79, 0, -1.13]]}, {"site": "O2", "mean": -1.31, "tensor": [[-1.06, -0.33, -0.25], [-0.61, -2.07, -0.4], [-0.37, -0.35, -0.8]]}]}, "ground_state": {"method": "r²SCAN", "program": "dft", "energy_above_hull_meV_per_atom": 0, "magnetic_order": "none"}, "notes_on_the_results": {"notes": ["The structure's stability wasn't tested in HSE06. In r²SCAN a vibration at Γ is imaginary, at 64i cm⁻¹."]}, "run_times": {"this_property": ["HSE06 single point (28 atoms, 12 k-points): 32 s on 16 vCPUs (Intel Xeon).", "HSE06 DFPT permittivity and Born charges with their ground state (28 atoms, 12 k-points, further k-points of its own for the field's response): 2.9 min on 32 vCPUs (Intel Xeon).", "Together these used 1.7 vCPU-hours."]}}